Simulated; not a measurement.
{"formula": "NbFeRuZn", "space_group": "I-4m2", "property": "magnetic ground state among collinear orders", "method": {"name": "r²SCAN", "program": "dft", "known_error": "On metals of V to Ni other than oxides and halides in our tests, it told rightly whether a magnet has a net moment or is an antiferromagnet in 82 of 96, made strong magnets' net moments 14% too large on average, and gave moments to 13 of 22 that have no magnetic order. Its competing phases and elements may have used any of our builds. Put on one zero, their energies agreed within 0.13 meV per atom in nine of ten, but about one magnetic run in fifty ended in another state."}, "notes": ["The moments are spins alone, and a site's is that within a sphere whose radius is about 0.4 of its atom's shortest bond.", "r²SCAN puts the magnetic metals Cr, Fe and Co too low in energy beside many of their compounds, so one that has been made can seem unstable, most of all where that element is among its competing phases.", "Plain r²SCAN's moments in the antiferromagnetic metals that we tested were about right where the measured ones are large, but 1 to 2 μB too high where those are about 2 μB or less. Plain r²SCAN also gives moments, small or large, to many metals that have no magnetic order."], "caution": "Some of these results are doubtful; see the notes after them.", "values": {"magnetic_order": "antiferromagnetic", "kind_of_order_is_decided_in_this_method": true, "net_moment_μB_per_formula_unit": 0.0, "site_moments_μB": {"Fe": [2.7, -2.7], "Ru": [0.17, -0.17]}, "list_of_orders": [{"order": "the ground state's order (spins opposed in 2/3 of the Fe–Fe pairs at 4.28 Å and none at 6.06 Å)", "energy_meV_per_magnetic_atom": -145}, {"order": "spins opposed in 2/3 of the Fe–Fe pairs at 4.28 Å and 1/3 at 6.06 Å", "energy_meV_per_magnetic_atom": -132}, {"order": "spins opposed in half of the Fe–Fe pairs at 4.28 Å and all at 6.06 Å", "energy_meV_per_magnetic_atom": -116}, {"order": "parallel spins (1.7 μB on Fe)", "energy_meV_per_magnetic_atom": 0}]}, "structure": {"cell": {"a": 4.382, "c": 5.911}, "sites": [["Nb", "2a", 0, 0, 0], ["Fe", "2c", 0, 0.5, 0.25], ["Ru", "2d", 0, 0.5, 0.75], ["Zn", "2b", 0, 0, 0.5]], "relaxed_in": "r²SCAN", "starting_structure": "a calculated one from the Open Quantum Materials Database"}, "ground_state": {"method": "r²SCAN", "program": "dft", "energy_above_hull_meV_per_atom": 122}, "notes_on_the_results": {"notes": ["By their coarse meshes of k-points, the list's energies can be several meV off.", "The crystal's relaxation began in space group F-43m with 4 atoms in the primitive cell, and didn't keep that symmetry.", "Spins are opposed in all of the Fe–Fe pairs at 4.28 Å and in none at 4.38 Å. The spins form alternating (001) layers, 3.0 Å apart. In the usual cubic axes of the undistorted crystal, they are (100) layers.", "This is the lowest state found from ten collinear starts. The list's distances and energies, per Fe, are from rougher runs with fewer k-points, on the structure relaxed from parallel spins. With the two compared states relaxed and with the full k-points, this state lies 172 meV per Fe below parallel spins. The list leaves out the state without moments, which lies at +140."]}}